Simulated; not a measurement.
{"formula": "CuV2S4", "space_group": "Fd-3m", "property": "relaxed structure and ground state", "method": {"name": "BEEF-vdW", "program": "VASP 6.6.1", "in_general": "The crystal is relaxed with density functional theory in VASP, a plane-wave PAW code, using BEEF-vdW, a nonlocal van der Waals functional that was trained on molecules, solids and surfaces, with spin. DFT starts from a learned potential's guess (PET-MAD or PET-OMat) where that lies near the starting structure, and from the starting structure too where the guess goes far. A few collinear magnetic orders are tried wherever a moment survives, and the relaxation keeps the starting symmetry unless such an order lowers it. All this is at 0 K, for perfectly ordered crystals, without zero-point energy, spin–orbit coupling or a Hubbard U. VASP gives the energies, forces and stresses, and our own optimiser moves the atoms and the cell, with the stress corrected for the finite cutoff.", "caveats": ["The ground state's runs didn't search the filling of the open d or f shell, so a state of lower energy, perhaps with a gap, may have been missed."]}, "structure": {"origin_choice": 2, "cell": {"a": 9.948}, "sites": [["Cu", "8a", 0.125, 0.125, 0.125], ["V", "16d", 0.5, 0.5, 0.5], ["S", "32e", 0.2567, 0.2567, 0.2567]], "relaxed_in": "BEEF-vdW", "starting_structure": "a calculated one from the Materials Project", "before_relaxation": {"space_group": "Fd-3m", "origin_choice": 2, "cell": {"a": 9.872}, "sites": [["Cu", "8a", 0.125, 0.125, 0.125], ["V", "16d", 0.5, 0.5, 0.5], ["S", "32e", 0.2561, 0.2561, 0.2561]]}}, "values": {"volume_Å3_per_atom": 17.58, "density_g_per_cm3": 3.96, "formation_energy_eV_per_atom": -0.772, "band_gap_eV": 0.0, "magnetic_order": "ferromagnetic", "net_spin_moment_μB_per_formula_unit": 3.0, "largest_atomic_spin_moment_μB": 1.48}, "notes_on_the_results": {"notes": ["Relaxed CuV₂S₄: space group Fd-3m, 14 atoms in the primitive cell, 17.58 Å³ per atom, 3.96 g/cm³", "Neighbours: Cu has 4 S at 2.27 Å [CuS₄ tetrahedron]. V has 6 S at 2.42 Å [VS₆ octahedron, angles 87 to 93°]. S has 1 Cu at 2.27 Å and 3 V at 2.42 Å. The shortest V–V distance is 3.52 Å.", "Formation energy: −0.772 eV per atom, from fcc Cu (space group Fm-3m), bcc V (space group Im-3m) and orthorhombic S₈ (space group Fddd).", "Magnetism: ferromagnetic, with a net moment of 3.00 μB per formula unit (μ₀M = 0.284 T). The moments within atomic spheres, whose radii are about 0.4 of each atom's shortest bond and so grow with it, are Cu −0.11, V 1.48, S −0.09 μB.", "This is the lowest state found from 14 collinear starts. On the structure relaxed from parallel spins, rougher runs with fewer k-points give the states these energies in meV per V, by the share of V–V pairs that are opposed: parallel, 0; 2/3 at 3.52 Å and 2/3 at 6.09 Å, +12.1; 2/3 at 3.52 Å and 1/3 at 6.09 Å, +24; 1/3 at 3.52 Å and 2/3 at 6.09 Å, +27. With each relaxed and with the full k-points, the best other state lies 7.3 meV per V higher. The list leaves out further states, from +28 up.", "The V ions lie on a symmetry axis with their d level partly filled. Uniform strains that split it led to no clearly lower state, but no run started from a Jahn–Teller distortion that alternates from ion to ion. So BEEF-vdW could have missed a gap that needs such a distortion, or an order of the orbitals or charges.", "Band gap (BEEF-vdW): none, so it is a metal. The density of states at the Fermi level, averaged over about 0.1 eV, is 1.20 per eV per atom. Its spin polarisation is 100%, in favour of the majority spin. It is a half-metal: the minority spin has a gap of 0.28 eV, with the Fermi level 0.12 eV above the gap's lower edge."]}, "run_times": {"this_calculation": ["VASP, BEEF-vdW single point, 16 runs (14 atoms): from 47 s (3×3×3 k-mesh, spin-polarised, light settings) to 6.2 min (200 k-points, spin-polarised) on 16 vCPUs, summing to 45 min.", "VASP, BEEF-vdW single point, 3 runs (28 atoms, 64 k-points, spin-polarised, light settings): 3.0 to 4.4 min each on 32 vCPUs, summing to 11 min.", "The learned potential PET-OMat, finite-difference Hessian to precondition DFT's relaxation, 2 runs (14 atoms): 8 to 9 s each on 4 vCPUs (Intel Xeon).", "VASP, BEEF-vdW relaxation, 2 runs (14 atoms, 5×5×5 k-mesh, spin-polarised, 3 steps): 4.9 to 15 min each on 16 vCPUs.", "VASP, BEEF-vdW single point with band energies (14 atoms, 6×6×6 k-mesh, bands at 36 k-points, spin-polarised): 4.5 min on 16 vCPUs (Intel Xeon).", "Together these used 25 vCPU-hours."]}}